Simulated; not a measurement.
{"material": "amorphous Zr₀.₇Ti₀.₃O₂ on 4H-SiC", "family": "amorphous insulators on GaN and silicon carbide", "design": {"channel": "4H-SiC", "host": "Zr", "guest": "Ti", "share": 0.3, "nitrogen": 0}, "what": "one periodic stack of amorphous Zr₀.₇Ti₀.₃O₂ and 4H-SiC(0001), with two interfaces", "formula": "Ti9Zr21C120H24O72Si120", "method": "Quenched from the melt with the learned potential PET-MAD, and partly relaxed in r²SCAN with the channel's inner planes held. The barriers use this stack's line-up, HSE06 edges for the channel, and dielectric-dependent PBE0 edges for the vibrating glass. The channel is two mirrored halves, whose backs are capped with hydrogen and face each other across a gap.", "check_against_measurements": {"summary": "Barriers for holes were compared with 18 photoemission values from three groups, mostly of simple oxides on GaN. A change of insulator within one group's values was 0.63 eV off, against 1.03 eV for predicting no change, but among the metal oxides alone it was hardly better than predicting no change. Barriers for electrons failed the same check (1.6 eV off, no better than no change), and oxynitrides, the interface's own dipole and the other properties are unchecked.", "properties": {"barrier for holes": {"bar": "missed, with an error in a change of 0.63 eV, where 0.5 was allowed and predicting no change gives 1.03", "least_change_taken_as_resolved": "0.65 eV"}}, "failed": {"barrier for electrons": "an error in a change of 1.63 eV, against a bar of 0.50 and 1.60 for predicting no change"}}, "known_limit": "Against 12 measured cases on GaN and SiC, ten of this method's conduction edges were within about 0.8 eV, as often high as low. MgO's was about 3 eV too low, and that of an oxide of Al and Ti 1.5 eV too high. So a change in the barrier for electrons between insulators was no better than predicting none.", "caveats": ["By our own rule, a cell is partly crystallised if its cations' strongest Bragg peak is over half a perfect crystal's. Glassy ones have 0.15 to 0.4 of it, and some lie between.", "The hybrid's gaps of these glasses can miss those of real films by about 2 eV either way. Silica's is 9.9 eV against a measured 8.9 (Afanas'ev and Stesmans, 2000), and MgO's barriers on GaN are 2.3 eV for holes and 0.1 for electrons, against a measured 1.2 and 2.8 (Supardan and colleagues, 2019)."], "quench_ps": 13.8, "partly_crystallised": false, "strongest_bragg_peak_of_the_cations": 0.331, "barriers_ev": {"electrons": 0.053, "holes": 1.784}, "r2scan_gap_at_one_k_point_ev": 2.049, "largest_force_left_ev_angstrom": 0.109, "structure_from_learned_potential": {"lattice_angstrom": [[9.228, 5.328, 0.0], [-9.228, 5.328, 0.0], [0.0, 0.0, 43.248]], "sites_fractional": [["Si", 0.0019, 0.5041, 0.633], ["Si", 0.1668, 0.8402, 0.6326], ["Si", 0.9995, 0.0059, 0.6332], ["Si", 0.1692, 0.3392, 0.6334], ["Si", 0.3329, 0.673, 0.6353], ["Si", 0.3337, 0.1718, 0.6338], ["Si", 0.5027, 0.506, 0.6338], ["Si", 0.6695, 0.8425, 0.6352], ["Si", 0.4966, 0.0024, 0.634], ["Si", 0.6689, 0.3378, 0.6336], ["Si", 0.8322, 0.6701, 0.6341], ["Si", 0.8376, 0.1726, 0.6323], ["C", 0.1676, 0.6723, 0.6193], ["C", 0.3338, 0.0059, 0.6186], ["C", 0.1677, 0.1708, 0.6191], ["C", 0.3359, 0.5069, 0.6199], ["C", 0.5005, 0.8376, 0.6202], ["C", 0.5016, 0.3376, 0.6194], ["C", 0.6673, 0.6732, 0.6199], ["C", 0.8343, 0.0044, 0.6185], ["C", 0.6663, 0.1692, 0.6198], ["C", 0.8339, 0.5037, 0.6192], ["C", 0.9985, 0.8373, 0.6194], ["C", 0.0033, 0.3386, 0.6183], ["Si", 0.167, 0.6676, 0.5756], ["Si", 0.3336, 0.0011, 0.5753], ["Si", 0.1668, 0.1672, 0.5755], ["Si", 0.3339, 0.5016, 0.5759], ["Si", 0.5, 0.8338, 0.5761], ["Si", 0.5002, 0.3339, 0.5756], ["Si", 0.6665, 0.668, 0.5759], ["Si", 0.8333, 0.0004, 0.5753], ["Si", 0.6662, 0.1669, 0.5757], ["Si", 0.8332, 0.5006, 0.5755], ["Si", 0.9994, 0.8337, 0.5756], ["Si", 0.0008, 0.3342, 0.5751], ["C", 0.1667, 0.5, 0.561], ["C", 0.3333, 0.8333, 0.561], ["C", 0.1667, 1.0, 0.561], ["C", 0.3333, 0.3333, 0.561], ["C", 0.5, 0.6667, 0.561], ["C", 0.5, 0.1667, 0.561], ["C", 0.6667, 0.5, 0.561], ["C", 0.8333, 0.8333, 0.561], ["C", 0.6667, 1.0, 0.561], ["C", 0.8333, 0.3333, 0.561], ["C", 0.0, 0.6667, 0.561], ["C", 0.0, 0.1667, 0.561], ["Si", 0.1667, 0.5, 0.5172], ["Si", 0.3333, 0.8333, 0.5172], ["Si", 0.1667, 1.0, 0.5172], ["Si", 0.3333, 0.3333, 0.5172], ["Si", 0.5, 0.6667, 0.5172], ["Si", 0.5, 0.1667, 0.5172], ["Si", 0.6667, 0.5, 0.5172], ["Si", 0.8333, 0.8333, 0.5172], ["Si", 0.6667, 1.0, 0.5172], ["Si", 0.8333, 0.3333, 0.5172], ["Si", 0.0, 0.6667, 0.5172], ["Si", 0.0, 0.1667, 0.5172], ["C", 0.1667, 0.6667, 0.5026], ["C", 0.3333, 0.0, 0.5026], ["C", 0.1667, 0.1667, 0.5026], ["C", 0.3333, 0.5, 0.5026], ["C", 0.5, 0.8333, 0.5026], ["C", 0.5, 0.3333, 0.5026], ["C", 0.6667, 0.6667, 0.5026], ["C", 0.8333, 0.0, 0.5026], ["C", 0.6667, 0.1667, 0.5026], ["C", 0.8333, 0.5, 0.5026], ["C", 0.0, 0.8333, 0.5026], ["C", 0.0, 0.3333, 0.5026], ["Si", 0.1667, 0.6667, 0.459], ["Si", 0.3333, 0.0, 0.459], ["Si", 0.1667, 0.1667, 0.459], ["Si", 0.3333, 0.5, 0.459], ["Si", 0.5, 0.8333, 0.459], ["Si", 0.5, 0.3333, 0.459], ["Si", 0.6667, 0.6667, 0.459], ["Si", 0.8333, 0.0, 0.459], ["Si", 0.6667, 0.1667, 0.459], ["Si", 0.8333, 0.5, 0.459], ["Si", 0.0, 0.8333, 0.459], ["Si", 0.0, 0.3333, 0.459], ["C", 1.0, 0.5, 0.4446], ["C", 0.1667, 0.8333, 0.4446], ["C", 0.0, 0.0, 0.4446], ["C", 0.1667, 0.3333, 0.4446], ["C", 0.3333, 0.6667, 0.4446], ["C", 0.3333, 0.1667, 0.4446], ["C", 0.5, 0.5, 0.4446], ["C", 0.6667, 0.8333, 0.4446], ["C", 0.5, 1.0, 0.4446], ["C", 0.6667, 0.3333, 0.4446], ["C", 0.8333, 0.6667, 0.4446], ["C", 0.8333, 0.1667, 0.4446], ["Si", 1.0, 0.5, 0.4008], ["Si", 0.1667, 0.8333, 0.4008], ["Si", 0.0, 0.0, 0.4008], ["Si", 0.1667, 0.3333, 0.4008], ["Si", 0.3333, 0.6667, 0.4008], ["Si", 0.3333, 0.1667, 0.4008], ["Si", 0.5, 0.5, 0.4008], ["Si", 0.6667, 0.8333, 0.4008], ["Si", 0.5, 1.0, 0.4008], ["Si", 0.6667, 0.3333, 0.4008], ["Si", 0.8333, 0.6667, 0.4008], ["Si", 0.8333, 0.1667, 0.4008], ["C", 0.1667, 0.6667, 0.3862], ["C", 0.3333, 0.0, 0.3862], ["C", 0.1667, 0.1667, 0.3862], ["C", 0.3333, 0.5, 0.3862], ["C", 0.5, 0.8333, 0.3862], ["C", 0.5, 0.3333, 0.3862], ["C", 0.6667, 0.6667, 0.3862], ["C", 0.8333, 0.0, 0.3862], ["C", 0.6667, 0.1667, 0.3862], ["C", 0.8333, 0.5, 0.3862], ["C", 0.0, 0.8333, 0.3862], ["C", 0.0, 0.3333, 0.3862], ["H", 0.1667, 0.6667, 0.3615], ["H", 0.3333, 0.0, 0.3615], ["H", 0.1667, 0.1667, 0.3615], ["H", 0.3333, 0.5, 0.3615], ["H", 0.5, 0.8333, 0.3615], ["H", 0.5, 0.3333, 0.3615], ["H", 0.6667, 0.6667, 0.3615], ["H", 0.8333, 0.0, 0.3615], ["H", 0.6667, 0.1667, 0.3615], ["H", 0.8333, 0.5, 0.3615], ["H", 0.0, 0.8333, 0.3615], ["H", 0.0, 0.3333, 0.3615], ["Si", 0.0044, 0.5006, 0.0001], ["Si", 0.1643, 0.8313, 0.9982], ["Si", 0.9989, 0.9938, 0.9986], ["Si", 0.1695, 0.3309, 0.0006], ["Si", 0.3356, 0.6661, 0.9996], ["Si", 0.334, 0.1649, 0.9998], ["Si", 0.5018, 0.5027, 0.9998], ["Si", 0.6672, 0.8335, 0.002], ["Si", 0.5018, 0.9989, 0.0006], ["Si", 0.6704, 0.3337, 0.0008], ["Si", 0.8321, 0.6677, 0.0013], ["Si", 0.8367, 0.165, 0.0009], ["C", 0.1693, 0.6675, 0.0138], ["C", 0.3336, 0.9976, 0.0136], ["C", 0.1666, 0.163, 0.0138], ["C", 0.3344, 0.4996, 0.0148], ["C", 0.4995, 0.8328, 0.015], ["C", 0.502, 0.334, 0.0138], ["C", 0.666, 0.6668, 0.0156], ["C", 0.8355, 0.999, 0.0149], ["C", 0.6685, 0.166, 0.0148], ["C", 0.8362, 0.5, 0.0142], ["C", 0.0013, 0.8317, 0.0152], ["C", 0.0021, 0.3327, 0.0144], ["Si", 0.1671, 0.6671, 0.0578], ["Si", 0.3329, 0.9992, 0.0578], ["Si", 0.1665, 0.1657, 0.0578], ["Si", 0.3335, 0.5001, 0.0582], ["Si", 0.4994, 0.8331, 0.0585], ["Si", 0.5002, 0.3336, 0.0579], ["Si", 0.6664, 0.6667, 0.0587], ["Si", 0.8342, 0.9998, 0.0584], ["Si", 0.6668, 0.1664, 0.0585], ["Si", 0.8341, 0.5001, 0.0582], ["Si", 0.0006, 0.8333, 0.0582], ["Si", 0.0004, 0.3333, 0.0582], ["C", 0.1667, 0.5, 0.0726], ["C", 0.3333, 0.8333, 0.0726], ["C", 0.1667, 1.0, 0.0726], ["C", 0.3333, 0.3333, 0.0726], ["C", 0.5, 0.6667, 0.0726], ["C", 0.5, 0.1667, 0.0726], ["C", 0.6667, 0.5, 0.0726], ["C", 0.8333, 0.8333, 0.0726], ["C", 0.6667, 1.0, 0.0726], ["C", 0.8333, 0.3333, 0.0726], ["C", 0.0, 0.6667, 0.0726], ["C", 0.0, 0.1667, 0.0726], ["Si", 0.1667, 0.5, 0.1164], ["Si", 0.3333, 0.8333, 0.1164], ["Si", 0.1667, 1.0, 0.1164], ["Si", 0.3333, 0.3333, 0.1164], ["Si", 0.5, 0.6667, 0.1164], ["Si", 0.5, 0.1667, 0.1164], ["Si", 0.6667, 0.5, 0.1164], ["Si", 0.8333, 0.8333, 0.1164], ["Si", 0.6667, 1.0, 0.1164], ["Si", 0.8333, 0.3333, 0.1164], ["Si", 0.0, 0.6667, 0.1164], ["Si", 0.0, 0.1667, 0.1164], ["C", 0.1667, 0.6667, 0.131], ["C", 0.3333, 0.0, 0.131], ["C", 0.1667, 0.1667, 0.131], ["C", 0.3333, 0.5, 0.131], ["C", 0.5, 0.8333, 0.131], ["C", 0.5, 0.3333, 0.131], ["C", 0.6667, 0.6667, 0.131], ["C", 0.8333, 0.0, 0.131], ["C", 0.6667, 0.1667, 0.131], ["C", 0.8333, 0.5, 0.131], ["C", 0.0, 0.8333, 0.131], ["C", 0.0, 0.3333, 0.131], ["Si", 0.1667, 0.6667, 0.1747], ["Si", 0.3333, 0.0, 0.1747], ["Si", 0.1667, 0.1667, 0.1747], ["Si", 0.3333, 0.5, 0.1747], ["Si", 0.5, 0.8333, 0.1747], ["Si", 0.5, 0.3333, 0.1747], ["Si", 0.6667, 0.6667, 0.1747], ["Si", 0.8333, 0.0, 0.1747], ["Si", 0.6667, 0.1667, 0.1747], ["Si", 0.8333, 0.5, 0.1747], ["Si", 0.0, 0.8333, 0.1747], ["Si", 0.0, 0.3333, 0.1747], ["C", 1.0, 0.5, 0.1891], ["C", 0.1667, 0.8333, 0.1891], ["C", 0.0, 0.0, 0.1891], ["C", 0.1667, 0.3333, 0.1891], ["C", 0.3333, 0.6667, 0.1891], ["C", 0.3333, 0.1667, 0.1891], ["C", 0.5, 0.5, 0.1891], ["C", 0.6667, 0.8333, 0.1891], ["C", 0.5, 1.0, 0.1891], ["C", 0.6667, 0.3333, 0.1891], ["C", 0.8333, 0.6667, 0.1891], ["C", 0.8333, 0.1667, 0.1891], ["Si", 1.0, 0.5, 0.2329], ["Si", 0.1667, 0.8333, 0.2329], ["Si", 0.0, 0.0, 0.2329], ["Si", 0.1667, 0.3333, 0.2329], ["Si", 0.3333, 0.6667, 0.2329], ["Si", 0.3333, 0.1667, 0.2329], ["Si", 0.5, 0.5, 0.2329], ["Si", 0.6667, 0.8333, 0.2329], ["Si", 0.5, 1.0, 0.2329], ["Si", 0.6667, 0.3333, 0.2329], ["Si", 0.8333, 0.6667, 0.2329], ["Si", 0.8333, 0.1667, 0.2329], ["C", 0.1667, 0.6667, 0.2475], ["C", 0.3333, 0.0, 0.2475], ["C", 0.1667, 0.1667, 0.2475], ["C", 0.3333, 0.5, 0.2475], ["C", 0.5, 0.8333, 0.2475], ["C", 0.5, 0.3333, 0.2475], ["C", 0.6667, 0.6667, 0.2475], ["C", 0.8333, 0.0, 0.2475], ["C", 0.6667, 0.1667, 0.2475], ["C", 0.8333, 0.5, 0.2475], ["C", 0.0, 0.8333, 0.2475], ["C", 0.0, 0.3333, 0.2475], ["H", 0.1667, 0.6667, 0.2722], ["H", 0.3333, 0.0, 0.2722], ["H", 0.1667, 0.1667, 0.2722], ["H", 0.3333, 0.5, 0.2722], ["H", 0.5, 0.8333, 0.2722], ["H", 0.5, 0.3333, 0.2722], ["H", 0.6667, 0.6667, 0.2722], ["H", 0.8333, 0.0, 0.2722], ["H", 0.6667, 0.1667, 0.2722], ["H", 0.8333, 0.5, 0.2722], ["H", 0.0, 0.8333, 0.2722], ["H", 0.0, 0.3333, 0.2722], ["O", 1.0, 0.4943, 0.6704], ["O", 0.3964, 0.3, 0.7869], ["O", 0.4264, 0.5615, 0.8038], ["Zr", 0.6798, 0.4884, 0.8749], ["Zr", 0.3319, 0.3524, 0.7007], ["Zr", 0.8967, 0.3567, 0.7044], ["O", 0.3434, 0.7192, 0.8311], ["O", 0.9803, 0.2241, 0.721], ["O", 0.9886, 0.9715, 0.9616], ["O", 0.3282, 0.4559, 0.7403], ["O", 0.043, 0.472, 0.739], ["O", 0.4711, 0.8987, 0.7327], ["O", 0.821, 0.6699, 0.9642], ["O", 0.3545, 0.5653, 0.9028], ["O", 0.5887, 0.7564, 0.8482], ["O", 0.9167, 0.931, 0.8257], ["Zr", 0.5261, 0.1727, 0.7037], ["Ti", 0.7528, 0.3696, 0.8032], ["O", 0.0153, 0.4977, 0.9619], ["O", 0.3384, 0.6604, 0.9613], ["O", 0.7018, 0.4858, 0.7786], ["Zr", 0.3673, 0.9424, 0.8264], ["O", 0.6775, 0.3277, 0.9622], ["Zr", 0.3445, 0.5304, 0.8535], ["O", 0.8047, 0.6732, 0.8505], ["Ti", 0.3979, 0.279, 0.8315], ["Zr", 0.1156, 0.333, 0.7558], ["O", 0.933, 0.9317, 0.7286], ["Ti", 0.6894, 0.5334, 0.701], ["O", 0.9381, 0.5562, 0.8082], ["Zr", 0.1121, 0.9664, 0.7046], ["O", 0.3341, 0.1786, 0.6724], ["O", 0.0103, 0.1519, 0.7865], ["O", 0.8553, 0.0949, 0.8651], ["Zr", 0.8199, 0.0196, 0.7036], ["O", 0.1811, 0.6902, 0.7793], ["Zr", 0.9756, 0.8026, 0.9348], ["O", 0.1333, 0.4692, 0.8511], ["O", 0.3172, 0.0217, 0.7193], ["Zr", 0.7935, 0.8672, 0.8713], ["O", 0.2069, 0.1698, 0.7324], ["O", 0.5165, 0.1601, 0.7537], ["Ti", 0.5316, 0.7622, 0.8099], ["O", 0.6106, 0.3368, 0.8317], ["O", 0.5073, 0.4987, 0.6721], ["Zr", 0.0195, 0.25, 0.8302], ["Ti", 0.6165, 0.0509, 0.7594], ["O", 0.9977, 0.0115, 0.6716], ["O", 0.3394, 0.1043, 0.8463], ["Zr", 0.183, 0.4813, 0.9349], ["O", 0.103, 0.7738, 0.724], ["O", 0.3478, 0.1648, 0.9621], ["O", 0.156, 0.7873, 0.8391], ["O", 0.7471, 0.9874, 0.7499], ["Zr", 0.9739, 0.7736, 0.824], ["O", 0.0972, 0.4172, 0.7963], ["O", 0.0118, 0.3789, 0.9093], ["O", 0.514, 0.3548, 0.7202], ["O", 0.957, 0.7896, 0.7777], ["O", 0.8392, 0.2771, 0.8313], ["O", 0.1748, 0.3356, 0.9628], ["O", 0.6711, 0.3377, 0.6722], ["O", 0.8514, 0.1801, 0.6698], ["Zr", 0.9867, 0.6268, 0.7555], ["Zr", 0.8757, 0.9308, 0.775], ["O", 0.4798, 0.4448, 0.8584], ["O", 0.1717, 0.8588, 0.6702], ["O", 0.6607, 0.8921, 0.9081], ["Ti", 0.6806, 0.0153, 0.9394], ["O", 0.507, 0.5221, 0.9623], ["O", 0.5455, 0.3458, 0.9089], ["O", 0.6549, 0.8402, 0.964], ["Ti", 0.339, 0.1347, 0.7609], ["Ti", 0.7288, 0.1726, 0.8654], ["O", 0.6705, 0.7546, 0.7846], ["O", 0.8315, 0.1537, 0.9626], ["O", 0.5297, 0.9375, 0.7959], ["O", 0.3279, 0.6884, 0.673], ["O", 0.1861, 0.3453, 0.6709], ["Zr", 0.5055, 0.19, 0.9347], ["O", 0.8188, 0.6617, 0.6718], ["O", 0.2772, 0.9989, 0.7894], ["O", 0.476, 0.0005, 0.6721], ["Zr", 0.8532, 0.4055, 0.9246], ["O", 0.7019, 0.1581, 0.7161], ["O", 0.5503, 0.0408, 0.8541], ["Zr", 0.5447, 0.6719, 0.9303], ["O", 0.6724, 0.1553, 0.9137], ["O", 0.6739, 0.6586, 0.9009], ["Ti", 0.14, 0.5993, 0.8155], ["O", 0.2299, 0.3008, 0.8395], ["O", 0.8931, 0.5972, 0.9118], ["Zr", 0.544, 0.5246, 0.7675], ["O", 0.1496, 0.8266, 0.9603], ["O", 0.5182, 0.0069, 0.9615], ["O", 0.961, 0.8952, 0.8956], ["O", 0.6566, 0.6342, 0.7286], ["O", 0.6862, 0.8691, 0.6727], ["Zr", 0.312, 0.8224, 0.7038], ["O", 0.75, 0.2367, 0.7772], ["O", 0.8238, 0.4949, 0.7221], ["O", 0.7765, 0.3657, 0.8794]]}, "structure_after_r2scan": {"lattice_angstrom": [[9.228, 5.328, 0.0], [-9.228, 5.328, 0.0], [0.0, 0.0, 43.248]], "sites_fractional": [["Si", 0.0008, 0.5013, 0.633], ["Si", 0.1657, 0.8374, 0.6324], ["Si", 0.9987, 0.003, 0.6331], ["Si", 0.1685, 0.3367, 0.6333], ["Si", 0.3323, 0.6705, 0.6348], ["Si", 0.3331, 0.1694, 0.6335], ["Si", 0.5019, 0.5031, 0.6336], ["Si", 0.6686, 0.8397, 0.6348], ["Si", 0.4957, 0.9996, 0.6336], ["Si", 0.6677, 0.3348, 0.6334], ["Si", 0.8313, 0.6671, 0.6339], ["Si", 0.8367, 0.1697, 0.6322], ["C", 0.1664, 0.6697, 0.6193], ["C", 0.3329, 0.0034, 0.6185], ["C", 0.1667, 0.1684, 0.6192], ["C", 0.3353, 0.5046, 0.6198], ["C", 0.5, 0.8354, 0.62], ["C", 0.5009, 0.3354, 0.6193], ["C", 0.6665, 0.6707, 0.6198], ["C", 0.8338, 0.0023, 0.6185], ["C", 0.6658, 0.1669, 0.6198], ["C", 0.8332, 0.5013, 0.6192], ["C", 0.9976, 0.8348, 0.6194], ["C", 0.0025, 0.3362, 0.6183], ["Si", 0.1667, 0.667, 0.5756], ["Si", 0.3334, 0.0008, 0.5752], ["Si", 0.1666, 0.1667, 0.5755], ["Si", 0.3339, 0.5012, 0.5758], ["Si", 0.5, 0.8334, 0.576], ["Si", 0.5001, 0.3335, 0.5756], ["Si", 0.6664, 0.6675, 0.5759], ["Si", 0.8333, 0.0, 0.5753], ["Si", 0.6661, 0.1664, 0.5756], ["Si", 0.8331, 0.5001, 0.5755], ["Si", 0.9992, 0.8333, 0.5755], ["Si", 0.0007, 0.3338, 0.5752], ["C", 0.1667, 0.5, 0.561], ["C", 0.3333, 0.8333, 0.561], ["C", 0.1667, 1.0, 0.561], ["C", 0.3333, 0.3333, 0.561], ["C", 0.5, 0.6667, 0.561], ["C", 0.5, 0.1667, 0.561], ["C", 0.6667, 0.5, 0.561], ["C", 0.8333, 0.8333, 0.561], ["C", 0.6667, 1.0, 0.561], ["C", 0.8333, 0.3333, 0.561], ["C", 0.0, 0.6667, 0.561], ["C", 0.0, 0.1667, 0.561], ["Si", 0.1667, 0.5, 0.5172], ["Si", 0.3333, 0.8333, 0.5172], ["Si", 0.1667, 1.0, 0.5172], ["Si", 0.3333, 0.3333, 0.5172], ["Si", 0.5, 0.6667, 0.5172], ["Si", 0.5, 0.1667, 0.5172], ["Si", 0.6667, 0.5, 0.5172], ["Si", 0.8333, 0.8333, 0.5172], ["Si", 0.6667, 1.0, 0.5172], ["Si", 0.8333, 0.3333, 0.5172], ["Si", 0.0, 0.6667, 0.5172], ["Si", 0.0, 0.1667, 0.5172], ["C", 0.1667, 0.6667, 0.5026], ["C", 0.3333, 0.0, 0.5026], ["C", 0.1667, 0.1667, 0.5026], ["C", 0.3333, 0.5, 0.5026], ["C", 0.5, 0.8333, 0.5026], ["C", 0.5, 0.3333, 0.5026], ["C", 0.6667, 0.6667, 0.5026], ["C", 0.8333, 0.0, 0.5026], ["C", 0.6667, 0.1667, 0.5026], ["C", 0.8333, 0.5, 0.5026], ["C", 0.0, 0.8333, 0.5026], ["C", 0.0, 0.3333, 0.5026], ["Si", 0.1667, 0.6667, 0.459], ["Si", 0.3333, 0.0, 0.459], ["Si", 0.1667, 0.1667, 0.459], ["Si", 0.3333, 0.5, 0.459], ["Si", 0.5, 0.8333, 0.459], ["Si", 0.5, 0.3333, 0.459], ["Si", 0.6667, 0.6667, 0.459], ["Si", 0.8333, 0.0, 0.459], ["Si", 0.6667, 0.1667, 0.459], ["Si", 0.8333, 0.5, 0.459], ["Si", 0.0, 0.8333, 0.459], ["Si", 0.0, 0.3333, 0.459], ["C", 1.0, 0.5, 0.4446], ["C", 0.1667, 0.8333, 0.4446], ["C", 0.0, 0.0, 0.4446], ["C", 0.1667, 0.3333, 0.4446], ["C", 0.3333, 0.6667, 0.4446], ["C", 0.3333, 0.1667, 0.4446], ["C", 0.5, 0.5, 0.4446], ["C", 0.6667, 0.8333, 0.4446], ["C", 0.5, 1.0, 0.4446], ["C", 0.6667, 0.3333, 0.4446], ["C", 0.8333, 0.6667, 0.4446], ["C", 0.8333, 0.1667, 0.4446], ["Si", 1.0, 0.5, 0.4008], ["Si", 0.1667, 0.8333, 0.4008], ["Si", 0.0, 0.0, 0.4008], ["Si", 0.1667, 0.3333, 0.4008], ["Si", 0.3333, 0.6667, 0.4008], ["Si", 0.3333, 0.1667, 0.4008], ["Si", 0.5, 0.5, 0.4008], ["Si", 0.6667, 0.8333, 0.4008], ["Si", 0.5, 1.0, 0.4008], ["Si", 0.6667, 0.3333, 0.4008], ["Si", 0.8333, 0.6667, 0.4008], ["Si", 0.8333, 0.1667, 0.4008], ["C", 0.1667, 0.6667, 0.3862], ["C", 0.3333, 0.0, 0.3862], ["C", 0.1667, 0.1667, 0.3862], ["C", 0.3333, 0.5, 0.3862], ["C", 0.5, 0.8333, 0.3862], ["C", 0.5, 0.3333, 0.3862], ["C", 0.6667, 0.6667, 0.3862], ["C", 0.8333, 0.0, 0.3862], ["C", 0.6667, 0.1667, 0.3862], ["C", 0.8333, 0.5, 0.3862], ["C", 0.0, 0.8333, 0.3862], ["C", 0.0, 0.3333, 0.3862], ["H", 0.1667, 0.6667, 0.3615], ["H", 0.3333, 0.0, 0.3615], ["H", 0.1667, 0.1667, 0.3615], ["H", 0.3333, 0.5, 0.3615], ["H", 0.5, 0.8333, 0.3615], ["H", 0.5, 0.3333, 0.3615], ["H", 0.6667, 0.6667, 0.3615], ["H", 0.8333, 0.0, 0.3615], ["H", 0.6667, 0.1667, 0.3615], ["H", 0.8333, 0.5, 0.3615], ["H", 0.0, 0.8333, 0.3615], ["H", 0.0, 0.3333, 0.3615], ["Si", 0.0023, 0.4983, 0.9999], ["Si", 0.1622, 0.8287, 0.9982], ["Si", 0.9968, 0.9917, 0.9985], ["Si", 0.1677, 0.3291, 0.0006], ["Si", 0.3337, 0.6638, 0.9995], ["Si", 0.3323, 0.1634, 1.0], ["Si", 0.5001, 0.5005, 1.0], ["Si", 0.6652, 0.8315, 0.0021], ["Si", 0.5, 0.9968, 0.0007], ["Si", 0.6685, 0.3314, 0.0007], ["Si", 0.8298, 0.6654, 0.0014], ["Si", 0.8343, 0.1633, 0.0008], ["C", 0.1676, 0.6654, 0.0136], ["C", 0.3318, 0.9957, 0.0135], ["C", 0.1647, 0.1613, 0.0137], ["C", 0.3328, 0.4976, 0.0148], ["C", 0.4978, 0.8308, 0.0149], ["C", 0.5007, 0.3324, 0.0138], ["C", 0.6644, 0.6653, 0.0157], ["C", 0.8339, 0.9976, 0.0147], ["C", 0.6669, 0.1642, 0.0148], ["C", 0.8345, 0.4982, 0.014], ["C", 0.9994, 0.8298, 0.0151], ["C", 0.0002, 0.3308, 0.0144], ["Si", 0.1668, 0.6667, 0.0577], ["Si", 0.3326, 0.9987, 0.0577], ["Si", 0.166, 0.1653, 0.0578], ["Si", 0.3333, 0.4998, 0.0582], ["Si", 0.499, 0.8326, 0.0585], ["Si", 0.5001, 0.3334, 0.0579], ["Si", 0.6661, 0.6665, 0.0587], ["Si", 0.8339, 0.9995, 0.0582], ["Si", 0.6666, 0.1661, 0.0584], ["Si", 0.8338, 0.4997, 0.0581], ["Si", 0.0002, 0.833, 0.0581], ["Si", 1.0, 0.3329, 0.0582], ["C", 0.1667, 0.5, 0.0726], ["C", 0.3333, 0.8333, 0.0726], ["C", 0.1667, 1.0, 0.0726], ["C", 0.3333, 0.3333, 0.0726], ["C", 0.5, 0.6667, 0.0726], ["C", 0.5, 0.1667, 0.0726], ["C", 0.6667, 0.5, 0.0726], ["C", 0.8333, 0.8333, 0.0726], ["C", 0.6667, 1.0, 0.0726], ["C", 0.8333, 0.3333, 0.0726], ["C", 0.0, 0.6667, 0.0726], ["C", 0.0, 0.1667, 0.0726], ["Si", 0.1667, 0.5, 0.1164], ["Si", 0.3333, 0.8333, 0.1164], ["Si", 0.1667, 1.0, 0.1164], ["Si", 0.3333, 0.3333, 0.1164], ["Si", 0.5, 0.6667, 0.1164], ["Si", 0.5, 0.1667, 0.1164], ["Si", 0.6667, 0.5, 0.1164], ["Si", 0.8333, 0.8333, 0.1164], ["Si", 0.6667, 1.0, 0.1164], ["Si", 0.8333, 0.3333, 0.1164], ["Si", 0.0, 0.6667, 0.1164], ["Si", 0.0, 0.1667, 0.1164], ["C", 0.1667, 0.6667, 0.131], ["C", 0.3333, 0.0, 0.131], ["C", 0.1667, 0.1667, 0.131], ["C", 0.3333, 0.5, 0.131], ["C", 0.5, 0.8333, 0.131], ["C", 0.5, 0.3333, 0.131], ["C", 0.6667, 0.6667, 0.131], ["C", 0.8333, 0.0, 0.131], ["C", 0.6667, 0.1667, 0.131], ["C", 0.8333, 0.5, 0.131], ["C", 0.0, 0.8333, 0.131], ["C", 0.0, 0.3333, 0.131], ["Si", 0.1667, 0.6667, 0.1747], ["Si", 0.3333, 0.0, 0.1747], ["Si", 0.1667, 0.1667, 0.1747], ["Si", 0.3333, 0.5, 0.1747], ["Si", 0.5, 0.8333, 0.1747], ["Si", 0.5, 0.3333, 0.1747], ["Si", 0.6667, 0.6667, 0.1747], ["Si", 0.8333, 0.0, 0.1747], ["Si", 0.6667, 0.1667, 0.1747], ["Si", 0.8333, 0.5, 0.1747], ["Si", 0.0, 0.8333, 0.1747], ["Si", 0.0, 0.3333, 0.1747], ["C", 1.0, 0.5, 0.1891], ["C", 0.1667, 0.8333, 0.1891], ["C", 0.0, 0.0, 0.1891], ["C", 0.1667, 0.3333, 0.1891], ["C", 0.3333, 0.6667, 0.1891], ["C", 0.3333, 0.1667, 0.1891], ["C", 0.5, 0.5, 0.1891], ["C", 0.6667, 0.8333, 0.1891], ["C", 0.5, 1.0, 0.1891], ["C", 0.6667, 0.3333, 0.1891], ["C", 0.8333, 0.6667, 0.1891], ["C", 0.8333, 0.1667, 0.1891], ["Si", 1.0, 0.5, 0.2329], ["Si", 0.1667, 0.8333, 0.2329], ["Si", 0.0, 0.0, 0.2329], ["Si", 0.1667, 0.3333, 0.2329], ["Si", 0.3333, 0.6667, 0.2329], ["Si", 0.3333, 0.1667, 0.2329], ["Si", 0.5, 0.5, 0.2329], ["Si", 0.6667, 0.8333, 0.2329], ["Si", 0.5, 1.0, 0.2329], ["Si", 0.6667, 0.3333, 0.2329], ["Si", 0.8333, 0.6667, 0.2329], ["Si", 0.8333, 0.1667, 0.2329], ["C", 0.1667, 0.6667, 0.2475], ["C", 0.3333, 0.0, 0.2475], ["C", 0.1667, 0.1667, 0.2475], ["C", 0.3333, 0.5, 0.2475], ["C", 0.5, 0.8333, 0.2475], ["C", 0.5, 0.3333, 0.2475], ["C", 0.6667, 0.6667, 0.2475], ["C", 0.8333, 0.0, 0.2475], ["C", 0.6667, 0.1667, 0.2475], ["C", 0.8333, 0.5, 0.2475], ["C", 0.0, 0.8333, 0.2475], ["C", 0.0, 0.3333, 0.2475], ["H", 0.1667, 0.6667, 0.2722], ["H", 0.3333, 0.0, 0.2722], ["H", 0.1667, 0.1667, 0.2722], ["H", 0.3333, 0.5, 0.2722], ["H", 0.5, 0.8333, 0.2722], ["H", 0.5, 0.3333, 0.2722], ["H", 0.6667, 0.6667, 0.2722], ["H", 0.8333, 0.0, 0.2722], ["H", 0.6667, 0.1667, 0.2722], ["H", 0.8333, 0.5, 0.2722], ["H", 0.0, 0.8333, 0.2722], ["H", 0.0, 0.3333, 0.2722], ["O", 0.9986, 0.4897, 0.6704], ["O", 0.4001, 0.2912, 0.7869], ["O", 0.426, 0.55, 0.8034], ["Zr", 0.6806, 0.4816, 0.876], ["Zr", 0.3308, 0.3457, 0.7002], ["Zr", 0.8957, 0.3492, 0.7038], ["O", 0.3411, 0.7073, 0.8306], ["O", 0.9791, 0.2156, 0.7206], ["O", 0.9855, 0.9671, 0.9614], ["O", 0.3262, 0.446, 0.7403], ["O", 0.037, 0.4609, 0.7395], ["O", 0.4708, 0.8969, 0.7313], ["O", 0.816, 0.6669, 0.9642], ["O", 0.3539, 0.5596, 0.9027], ["O", 0.5859, 0.7467, 0.8477], ["O", 0.9111, 0.9188, 0.8256], ["Zr", 0.5237, 0.1644, 0.7034], ["Ti", 0.7523, 0.3622, 0.8034], ["O", 0.012, 0.4929, 0.9617], ["O", 0.3371, 0.6575, 0.9611], ["O", 0.7086, 0.4813, 0.7778], ["Zr", 0.3656, 0.9318, 0.8256], ["O", 0.6733, 0.3228, 0.9621], ["Zr", 0.3462, 0.5225, 0.8538], ["O", 0.8029, 0.6639, 0.8508], ["Ti", 0.3991, 0.2717, 0.8313], ["Zr", 0.1129, 0.3233, 0.7556], ["O", 0.9302, 0.9234, 0.7287], ["Ti", 0.6876, 0.5261, 0.7001], ["O", 0.9387, 0.5489, 0.8085], ["Zr", 0.1073, 0.9566, 0.7046], ["O", 0.3345, 0.1753, 0.6722], ["O", 0.0072, 0.143, 0.7867], ["O", 0.8553, 0.087, 0.8646], ["Zr", 0.8182, 0.0126, 0.7032], ["O", 0.1785, 0.6781, 0.7786], ["Zr", 0.9712, 0.7961, 0.9353], ["O", 0.134, 0.4585, 0.8508], ["O", 0.3136, 0.0141, 0.7186], ["Zr", 0.7909, 0.8574, 0.8712], ["O", 0.2043, 0.1617, 0.7325], ["O", 0.5138, 0.1512, 0.7528], ["Ti", 0.5295, 0.7499, 0.8093], ["O", 0.6113, 0.3308, 0.8318], ["O", 0.5062, 0.4935, 0.672], ["Zr", 0.0201, 0.2418, 0.8306], ["Ti", 0.6125, 0.0402, 0.7588], ["O", 0.9959, 0.0053, 0.6717], ["O", 0.3418, 0.0961, 0.8454], ["Zr", 0.181, 0.4779, 0.935], ["O", 0.0988, 0.7648, 0.7241], ["O", 0.3453, 0.1634, 0.9623], ["O", 0.1567, 0.7805, 0.8388], ["O", 0.7457, 0.9799, 0.7497], ["Zr", 0.9718, 0.7636, 0.8243], ["O", 0.0948, 0.4071, 0.7961], ["O", 0.0102, 0.3717, 0.9094], ["O", 0.5124, 0.3482, 0.7202], ["O", 0.9555, 0.7812, 0.7779], ["O", 0.8406, 0.2705, 0.8313], ["O", 0.1719, 0.3327, 0.9627], ["O", 0.668, 0.3319, 0.6721], ["O", 0.8503, 0.1749, 0.6697], ["Zr", 0.9801, 0.6158, 0.7553], ["Zr", 0.8738, 0.9221, 0.775], ["O", 0.4809, 0.438, 0.8583], ["O", 0.1695, 0.8528, 0.6702], ["O", 0.6598, 0.8879, 0.9078], ["Ti", 0.6787, 0.0104, 0.9395], ["O", 0.5048, 0.5178, 0.9623], ["O", 0.5395, 0.3332, 0.9078], ["O", 0.6533, 0.8375, 0.964], ["Ti", 0.3364, 0.1253, 0.7603], ["Ti", 0.7287, 0.1647, 0.865], ["O", 0.6686, 0.7438, 0.7841], ["O", 0.8275, 0.1536, 0.9623], ["O", 0.5242, 0.9225, 0.7946], ["O", 0.3268, 0.6833, 0.6726], ["O", 0.1859, 0.3414, 0.6709], ["Zr", 0.4998, 0.1823, 0.9351], ["O", 0.8177, 0.6571, 0.6716], ["O", 0.2767, 0.9878, 0.7883], ["O", 0.475, 0.9958, 0.6718], ["Zr", 0.8492, 0.3927, 0.925], ["O", 0.7018, 0.153, 0.7161], ["O", 0.5526, 0.0321, 0.8526], ["Zr", 0.5429, 0.6667, 0.9306], ["O", 0.6686, 0.1482, 0.9135], ["O", 0.6719, 0.6529, 0.9011], ["Ti", 0.1391, 0.5888, 0.8149], ["O", 0.2315, 0.2921, 0.8391], ["O", 0.8831, 0.5838, 0.9128], ["Zr", 0.544, 0.5134, 0.767], ["O", 0.1455, 0.8211, 0.9603], ["O", 0.5157, 0.0034, 0.9616], ["O", 0.9583, 0.8859, 0.8953], ["O", 0.655, 0.6255, 0.7284], ["O", 0.6847, 0.8639, 0.6724], ["Zr", 0.3076, 0.8148, 0.703], ["O", 0.7426, 0.2254, 0.7779], ["O", 0.8218, 0.4879, 0.7213], ["O", 0.7768, 0.358, 0.8792]]}, "definitions": "The barrier for holes is the channel's valence edge less the insulator's, and that for electrons is the insulator's conduction edge less the channel's. By our own rule, the glass's valence edge passes over one filled level for every 20 anions, which in oxides usually puts it 0.2 to 0.7 eV under the highest, and with nitrogen can put it further. Its conduction edge passes over up to as many empty levels that are spread over fewer than ten atoms.", "run_times": ["r²SCAN and HSE06 on the channel's crystal (8 atoms): 8 s on 16 vCPUs (Intel Xeon).", "melt, quench and vibrations of the glass with PET-MAD, 6 runs (99 atoms): 1,515 to 1,631 s each on 4 vCPUs (AMD EPYC).", "r²SCAN relaxation of the glass in the DFT code, 6 runs (99 atoms): 95 to 451 s each on 16 vCPUs (AMD EPYC, Intel Xeon).", "levels of the glass in the DFT code, once with HSE06 and twice with dielectric-dependent PBE0, 6 runs (99 atoms): 178 to 382 s each on 16 vCPUs (AMD EPYC, Intel Xeon).", "melt and quench of the insulator on the channel with PET-MAD, 10 runs (270 atoms): 602 to 2,351 s each on 16 vCPUs (AMD EPYC, Intel Xeon).", "r²SCAN relaxation of the stack in the DFT code, 10 runs (366 atoms): 251 to 427 s each on 16 vCPUs (Intel Xeon)."]}